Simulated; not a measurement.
{"formula": "CdMnPoO6", "space_group": "P-31c", "property": "relaxed structure and formation energy", "method": {"name": "r²SCAN", "program": "our DFT code", "known_error": "On oxides and halides in our tests, it missed measured formation enthalpies by 0.07 eV per atom and volumes by 1% on average."}, "notes": ["DFT took every step of the relaxation. No distortion of lower symmetry was looked for, except any that an order of spins or orbitals brings, so the crystal may be unstable against one.", "The values with spin–orbit coupling rest on a further run, with no atom moved and the spins started along c. All the others leave it out. In our tests on six compounds, our DFT code and VASP differed by 0.01 eV per atom on average in the coupling's effect on the formation energy.", "The hull is built from a list of measured and predicted phases of these elements, in the same method. Most of those were relaxed by a learned potential and then loosely by DFT, which in a few left the potential's cell as it was.", "In our tests the cohesive energies of 22 transition metals missed by 0.4 eV per atom on average, and a compound carries its elements' errors in proportion.", "Without spin–orbit coupling, which lowers free atoms of Tl, Pb, Bi and Po, the cohesive energy is too high.", "The density takes Po's mass number as 209.", "Our list of phases has no other structure of this formula, so none was compared.", "Nearly all the compounds of Po from which the hull is built are copies of like elements' compounds, so a missing competing phase is likelier than usual.", "Polonium has no stable isotope, so this crystal is radioactive.", "A non-collinear magnetic order, of which none was calculated, may be lower.", "Its gap is called direct or indirect in the zone of the magnetic cell, which is twice as large as the crystal's primitive cell and folds its bands.", "r²SCAN can choose the wrong magnetic order, or give one to a crystal that really has none."], "caution": "Some of these results are doubtful; see the notes after them.", "structure": {"cell": {"a": 5.194, "c": 9.63}, "sites": [["Cd", "2b", 0, 0, 0], ["Mn", "2c", "1/3", "2/3", 0.25], ["Po", "2d", "2/3", "1/3", 0.25], ["O", "12i", 0.0233, 0.3778, 0.1381]], "relaxed_in": "r²SCAN", "before_relaxation": {"source": "a guess, made by putting other elements into another crystal's structure, with its cell estimated from like compounds, by learned potentials and a fit to DFT's volumes", "space_group": "P-31c", "cell": {"a": 5.258, "c": 9.377}, "sites": [["Cd", "2b", 0, 0, 0], ["Mn", "2c", "1/3", "2/3", 0.25], ["Po", "2d", "2/3", "1/3", 0.25], ["O", "12i", 0.0043, 0.3726, 0.142]]}}, "values": {"formation_energy_eV_per_atom": -1.271, "energy_above_hull_meV_per_atom": 82, "cohesive_energy_eV_per_atom": 3.88, "band_gap_eV": 1.25, "gap_is_direct": false, "least_direct_gap_eV": 1.38, "density_g_per_cm3": 6.97, "volume_Å3_per_atom": 12.5, "magnetic_order": "antiferromagnetic", "kind_of_order_is_decided_in_this_method": true, "net_moment_μB_per_formula_unit": 0.0, "formation_energy_with_spin_orbit_eV_per_atom": -1.191, "band_gap_with_spin_orbit_eV": 1.28, "dimensions_of_bonding": 3, "is_polar": false, "nearest_neighbours_Å": {"Mn–O": 1.89, "Po–O": 2.05, "Cd–O": 2.32}, "neighbours": {"Cd": "6 O at 2.32 Å [CdO₆ octahedron]", "Mn": "6 O at 1.89 Å [MnO₆ octahedron, angles 85 to 93°]", "Po": "6 O at 2.05 Å [PoO₆ octahedron, angles 77 to 95°]", "O": "1 Mn at 1.89 Å, 1 Po at 2.05 Å (Mn–O–Po 99°) and 1 Cd at 2.32 Å"}, "shortest_distances_of_other_pairs_Å": {"Mn–Po": 3.0, "Cd–Mn": 3.85, "Cd–Po": 3.85}, "lowest_mixture_of_other_formulas": [{"formula": "Cd2Mn3O8", "space_group": "C2/m", "share_of_atoms": 0.481, "formation_energy_eV_per_atom": -1.849, "structure_is_from": "the Materials Project"}, {"formula": "PoO2", "space_group": "Pbca", "share_of_atoms": 0.296, "formation_energy_eV_per_atom": -1.09, "structure_is_by_analogy": true}, {"formula": "Cd3PoO6", "space_group": "R-3", "share_of_atoms": 0.123, "formation_energy_eV_per_atom": -1.109, "structure_is_by_analogy": true}, {"formula": "O2", "space_group": "C2/m", "share_of_atoms": 0.099, "formation_energy_eV_per_atom": -0.028, "structure_is_from": "the Materials Project"}], "energy_above_that_mixture_meV_per_atom": 82}, "notes_on_the_results": {"notes": ["Through its 6 O, Cd shares corners with 6 Mn and 6 Po. Through its 6 O, Mn shares edges with 3 Po, and corners with 6 Cd. Through its 6 O, Po shares edges with 3 Mn, and corners with 6 Cd.", "The formation energy is relative to hcp Cd, antiferromagnetic δ-Mn (lower in r²SCAN than its usual form), simple cubic Po and O₂ molecules.", "The PoO₂ in the mixture lies 73 meV per atom below a measured form, which is in space group Fm-3m (COD 1534201).", "The relaxed crystal is itself among the listed phases, one built by analogy with a form of CdMnTeO₆.", "Without a U, the gap in r²SCAN of a compound with moments on an open d shell can be several times too narrow."]}, "run_times": {"relaxation_and_ground_state": ["Our DFT code, r²SCAN single point, 5 runs (18 atoms): from 15 s (108 k-points, light settings) to 55 s (108 k-points, spin-polarised, light settings) on 4 vCPUs (Intel Xeon), summing to 3.2 min.", "Our DFT code, r²SCAN single point, 7 runs (spin-polarised): from 21 s (36 atoms, 54 k-points, light settings) to 2.8 min (36 atoms, 128 k-points) on 16 vCPUs (Intel Xeon), summing to 5.8 min.", "Our DFT code, r²SCAN relaxation, 3 runs (spin-polarised): from 26 s (18 atoms, 108 k-points, 2 steps) to 1.9 min (36 atoms, 24 k-points, 5 steps) on 16 vCPUs, summing to 3.2 min.", "Our DFT code, r²SCAN single point with band energies, 3 runs (36 atoms, spin-polarised): from 39 s (16 k-points, bands at 11 k-points) to 3.5 min (128 k-points, bands at 46 k-points) on 16 vCPUs (Intel Xeon), summing to 6.2 min.", "Our DFT code, r²SCAN+SOC single point with band energies (36 atoms, 16 k-points, bands at 11 k-points): 8.5 min on 16 vCPUs (Intel Xeon).", "Together these used 6.6 vCPU-hours."]}}